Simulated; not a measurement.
{"material": "amorphous Zn₆₁Sn₃₂Al₇ oxide", "nominal_atomic_percent": {"Al": 2.97, "O": 57.54, "Sn": 13.59, "Zn": 25.9}, "how_its_cells_were_made": "The learned potential PET-MAD-S 1.6 cooled 6 melts of about 100 atoms (starting temperature 3300 to 3600 K) at 72 to 79 K/ps, with its pressure corrected to DFT's, to 45% of their starting temperature, and then to 300 K in a few ps. VASP, in r²SCAN+rVV10 without spin, then relaxed each glass's atoms and volume at 0 K. Springs kept the hot anions from pairing. So fast a quench leaves more disorder than a real glass has, and the composition may really crystallise or unmix.", "cell": "Number 5 of 6. One cell's values scatter about the glass's.", "atoms_in_the_cell": {"Al": 2, "O": 57, "Sn": 14, "Zn": 26}, "structure": {"method": "A learned potential's quench, last relaxed in r²SCAN+rVV10 by our DFT code.", "cubic_cell_side_angstrom": 10.636, "positions_angstrom": {"Al": [[6.92, 2.06, 9.9], [0.25, 6.93, 3.2]], "O": [[6.37, 9.33, 2.36], [8.22, 2.51, 5.84], [7.48, 5.95, 2.12], [8.9, 9.92, 7.97], [9.5, 7.9, 3.57], [6.14, 1.34, 0.81], [3.91, 5.79, 8.39], [4.96, 3.64, 1.83], [1.02, 0.63, 8.46], [3.64, 7.83, 0.04], [1.53, 7.75, 2.3], [2.49, 4.98, 2.58], [9.34, 2.0, 8.22], [9.06, 7.3, 6.72], [4.32, 9.4, 4.6], [0.78, 6.25, 4.78], [2.36, 2.66, 0.94], [10.4, 5.61, 2.1], [9.24, 6.06, 9.57], [8.44, 2.87, 2.36], [0.73, 0.2, 2.85], [0.38, 3.71, 10.03], [1.08, 9.35, 6.1], [6.19, 3.87, 3.98], [0.17, 1.17, 0.36], [6.46, 10.52, 6.07], [4.55, 7.05, 2.72], [8.22, 0.68, 10.31], [6.51, 1.21, 8.34], [3.58, 6.98, 5.9], [7.76, 4.83, 7.63], [8.18, 8.32, 0.46], [6.34, 6.41, 9.5], [2.58, 3.31, 8.41], [0.26, 9.13, 10.28], [7.91, 3.5, 10.23], [3.5, 1.79, 3.88], [6.01, 8.03, 7.42], [0.41, 3.1, 2.82], [2.91, 4.1, 5.22], [5.37, 3.78, 6.84], [1.11, 6.83, 7.96], [9.08, 10.53, 5.32], [0.05, 4.35, 7.46], [3.52, 1.12, 9.76], [3.72, 9.21, 8.25], [6.06, 6.04, 5.28], [3.12, 10.09, 1.59], [0.78, 1.89, 5.38], [7.04, 8.33, 4.58], [8.75, 5.06, 4.87], [3.7, 1.02, 6.74], [6.24, 1.11, 3.82], [5.68, 9.44, 9.89], [8.53, 0.07, 2.4], [1.97, 5.65, 0.04], [5.41, 3.1, 9.57]], "Sn": [[1.97, 5.17, 8.67], [3.04, 6.66, 1.53], [7.07, 9.98, 0.62], [7.46, 10.21, 4.08], [1.06, 4.25, 1.27], [7.08, 4.19, 5.78], [9.24, 4.08, 8.93], [7.98, 0.87, 6.98], [4.73, 7.59, 9.01], [1.72, 2.01, 9.73], [9.93, 1.49, 2.18], [6.49, 2.52, 2.48], [9.95, 0.11, 9.45], [5.28, 7.93, 5.53]], "Zn": [[1.29, 4.39, 4.24], [4.15, 5.19, 6.26], [4.72, 0.64, 5.03], [2.36, 10.28, 7.37], [7.74, 6.33, 0.22], [2.62, 2.25, 5.71], [5.5, 10.15, 7.91], [10.21, 5.79, 6.31], [3.77, 9.94, 10.37], [8.83, 4.71, 2.9], [10.55, 7.44, 9.51], [4.51, 2.27, 8.02], [8.03, 7.87, 2.34], [2.51, 1.13, 2.43], [3.9, 3.67, 3.49], [7.67, 6.87, 8.0], [5.88, 5.72, 3.2], [8.33, 6.97, 4.9], [9.82, 9.02, 6.51], [4.43, 9.11, 2.69], [5.85, 4.69, 8.68], [10.19, 2.67, 6.5], [1.83, 7.56, 6.08], [1.18, 9.45, 1.38], [4.3, 2.52, 0.39], [0.46, 0.09, 4.79]]}}, "density": {"method": "The volume that VASP's r²SCAN+rVV10 gave after the learned potential's quench.", "known_error": "It was 4% from the measured density (root mean square) in 45 oxide glasses and dense films.", "g_per_cm3": 5.97}, "thermal_conductivity": {"method": "Calculated by the harmonic theory of Allen and Feldman, in r²SCAN+rVV10 without spin, by our plane-wave PAW DFT code. That relaxed the cell's atoms again at its volume, to 0.003 eV/Å, and found its force constants by perturbation theory, at 500 eV and Γ. They were interpolated to 4×4×4 wavevectors, with the long-ranged forces of the Born charges. A mode's diffusivity sums its couplings to the others by the heat flux, and we gave that sum's delta function a Gaussian's standard deviation of 1 meV, which is four spacings of the lower half of the modes. The modes have Bose–Einstein statistics, and the structure is frozen at every temperature. Anharmonicity, the long free paths of sound waves, any electrons' heat and a film's interfaces are left out.", "known_error": "It usually reads low, and it failed its check on films. For about 55 bulk oxide glasses at room temperature, it gave a median 0.8 of the measured value, and 0.65 to 1.1 for eight in ten. About a quarter of those were measured as diffusivities, which we multiplied by our own heat capacities. For 19 oxide and nitride films the median was 0.8 too, but that range was 0.5 to 1.6, and it predicted the changes between one laboratory's films no better than assuming none. In–Zn and In–Ga–Zn oxides read 0.45 to 0.75, and no oxide of Hf or Zr could be checked. Other temperatures are nearly unchecked, and the cold values can be much lower still, as Si₃N₄'s was at 100 K.", "at_300_k_w_per_m_k": 0.797, "along_x_y_and_z_at_300_k_w_per_m_k": [0.773, 0.825, 0.795], "by_temperature_w_per_m_k": {"100 K": 0.453, "150 K": 0.592, "200 K": 0.687, "250 K": 0.752, "300 K": 0.797, "400 K": 0.852, "500 K": 0.882, "600 K": 0.9}}, "dielectric_response": {"method": "Perturbation theory in r²SCAN+rVV10 by our DFT code, on a shifted 2×2×2 mesh, with the ions' part from the harmonic modes at Γ. One soft mode can dominate that part in a cell.", "known_error": "These weren't themselves checked against measurements. In 356 oxide cells both constants were a median 2% above those of a method in VASP, whose static constant erred by about 25% against measured oxides. That one was 1.6 to 1.8 times too high for five of nine films with much La or Zr, and only 0.4 to 0.6 of the four highest measured constants, those of Nb₂O₅, SrTa₂O₆, LaLuO₃ and a bismuth borate.", "electronic_dielectric_constant": 4.2, "static_dielectric_constant": 15.0, "mean_born_charges_e": {"Al": 2.81, "O": -2.06, "Sn": 3.96, "Zn": 2.17}}, "run_times": ["r²SCAN+rVV10 relaxation, perturbation theory with a field and Allen–Feldman sums in our DFT code (99 atoms): 506 s on 16 vCPUs (AMD EPYC)."]}